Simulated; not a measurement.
{"formula": "SrPr2Sc2O7", "space_group": "I4/mmm", "property": "lattice thermal conductivity", "of": {"temperature_K": 300}, "method": {"name": "harmonic phonons by finite displacements in r²SCAN", "program": "Our DFT code for the forces and phonopy 4.13 for the interpolation, with our own scripts for the force constants and sums", "known_error": "In our tests of r²SCAN, 11 of 136 crystals with a measured structure had an imaginary mode, and in 7 crystals whose lowest mode was at 20i to 73i cm⁻¹, VASP's lay within 9 cm⁻¹ of it."}, "notes": ["Wavevectors q are in the reciprocal axes of the conventional cell.", "Our tests of these vibrations against measurement had no crystal with a partly filled 4f shell in the core.", "The remaining notes are on the crystal's structure and ground state.", "Pr is calculated as trivalent, with its 4f electrons held in the core, so their moment and levels are left out. Its PAW file is pslibrary's, regenerated with an added f projector that was set by agreement with VASP.", "Pr's filled 4f level can really lie above the anions' bands, and narrow the gap greatly.", "The gap in r²SCAN is usually too narrow, unless a real 4f level lies inside it."], "values": {"conductivity_W_per_m_K": null}, "structure": {"cell": {"a": 4.035, "c": 20.705}, "sites": [["Sr", "2a", 0, 0, 0], ["Pr", "4e", 0, 0, 0.1823], ["Sc", "4e", 0, 0, 0.4016], ["O", "2b", 0, 0, 0.5], ["O", "4e", 0, 0, 0.293], ["O", "8g", 0, 0.5, 0.1084]], "relaxed_in": "r²SCAN", "starting_structure": "a calculated one from the Open Quantum Materials Database"}, "ground_state": {"method": "r²SCAN", "program": "our DFT code", "energy_above_hull_meV_per_atom": 49, "magnetic_order_without_4f_moments": "none"}, "notes_on_the_results": {"notes": ["No conductivity was calculated, since the Boltzmann equation needs every phonon to be real.", "There are imaginary modes at 10 of the 10 wavevectors that were calculated. The lowest calculated mode is 166i cm⁻¹ at q = (1/2, 1/2, 0). It has 87% of its kinetic energy on O and 13% on Pr. O moves furthest. So the crystal would distort at 0 K, unless zero-point motion prevents it. Heat can make such a structure stable, which harmonic phonons can't show."]}, "run_times": {"this_property": ["Our DFT code, r²SCAN single point, 13 runs (12 atoms, 128 k-points): 18 to 45 s each on 4 vCPUs (AMD EPYC), summing to 7.3 min.", "Our DFT code, r²SCAN single point, 63 runs: from 11 s (24 atoms, 64 k-points) to 40 s (48 atoms, 32 k-points) on 16 vCPUs, summing to 28 min.", "Our DFT code, r²SCAN DFPT permittivity and Born charges with their ground state (12 atoms, 64 k-points, 128-point k-mesh for the field's response in a reduced basis, 480-point k-mesh for the sum of the electric susceptibility): 77 s on 16 vCPUs (AMD EPYC).", "phonopy, phonon spectrum and thermal properties from given force constants (12 atoms): 3 s on 4 vCPUs (AMD EPYC).", "phonopy, phonon density of states from given force constants (12 atoms): 3 s on 4 vCPUs (AMD EPYC).", "Together these used 8.4 vCPU-hours."]}}